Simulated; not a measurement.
{"formula": "Sr2ScWO6", "space_group": "P-1", "property": "relaxed structure and formation energy", "method": {"name": "r²SCAN+U (U = 3 eV on W)", "program": "dft", "known_error": "On oxides and halides with a U in our tests, it missed measured formation enthalpies by 0.03 eV per atom and volumes by 1% on average. Its competing phases and elements may have used any of our builds. Put on one zero, their energies agreed within 0.13 meV per atom in nine of ten, but about one magnetic run in fifty ended in another state."}, "notes": ["A learned potential took the relaxation's first steps, and DFT finished it. No distortion of lower symmetry was looked for, except any that an order of spins or orbitals brings, so the crystal may be unstable against one.", "The values with spin–orbit coupling rest on a further run, with no atom moved and the spins started along c. All the others leave it out.", "The hull is built from a list of measured and predicted phases of these elements, in the same method. Most of those were relaxed by a learned potential and then loosely by DFT, which in a few left the potential's cell as it was.", "The energies of the metals with a U, and of O₂, F₂ and Cl₂, each have a shift that is fitted to measured formation enthalpies.", "A label such as O1 counts that element's sites, in the structure's order.", "The crystal's structure is within 0.1 Å of space group C2/m.", "The formation energy is relative to fcc Sr (ferromagnetic in r²SCAN, unlike the real metal; the moments lower that metal by about 8 meV per Sr atom), hcp Sc (ferromagnetic in r²SCAN, unlike the real metal; the moments lower that metal by about 40 meV per Sc atom), W's fitted energy and O₂'s fitted energy.", "Its gap is called direct or indirect in the zone of the magnetic cell, which is twice as large as the crystal's primitive cell and folds its bands.", "The formation energy isn't corrected for spin–orbit coupling.", "The gap in r²SCAN+U may be too narrow, but a U on Mo or W can also open a gap in a crystal that is really a metal.", "The magnetic orders were compared without spin–orbit coupling, which is strong on W, and can change which is lowest.", "r²SCAN+U can choose the wrong magnetic order, or give one to a crystal that really has none.", "A U can give moments to a compound with one d electron that really has none, as it does the metal SrVO₃, and VO₂, whose ions really pair.", "With a U, an order of the d orbitals can distort a crystal far more than it really does."], "caution": "Some of these results are doubtful; see the notes after them.", "values": {"formation_energy_eV_per_atom": -3.181, "energy_above_hull_meV_per_atom": 0, "band_gap_eV": 1.04, "gap_is_direct": false, "least_direct_gap_eV": 1.08, "density_g_per_cm3": 6.4, "volume_Å3_per_atom": 12.98, "magnetic_order": "antiferromagnetic", "kind_of_order_is_decided_in_this_method": true, "net_moment_μB_per_formula_unit": 0.0, "band_gap_with_spin_orbit_eV": 1.0, "dimensions_of_bonding": 3, "is_polar": false, "nearest_neighbours_Å": {"W–O": 1.91, "Sc–O": 2.08, "Sr–O": 2.55}, "neighbours": {"Sr": "11 O at 2.55 to 3.06 Å [1 more O at 3.20 Å]", "Sc": "6 O (4 at 2.08 and 2 at 2.11 Å) [ScO₆ octahedron]", "W": "6 O (2 at 1.91 and 4 at 2.01 Å) [WO₆ octahedron]", "O1": "1 W at 2.01 Å, 1 Sc at 2.08 Å (W–O–Sc 164°) and 4 Sr (1 at 2.61, 1 at 2.62 and 2 at 3.06 Å)", "O2": "1 W at 2.01 Å, 1 Sc at 2.08 Å (W–O–Sc 165°) and 4 Sr (2 at 2.62 to 2.63 and 2 at 3.04 to 3.05 Å)", "O3": "1 W at 1.91 Å, 1 Sc at 2.11 Å (W–O–Sc 159°) and 3 Sr (1 at 2.55, 1 at 2.87 and 1 at 2.91 Å)"}, "shortest_distances_of_other_pairs_Å": {"Sr–Sc": 3.45, "Sr–W": 3.45, "Sr–Sr": 3.94, "Sc–W": 3.95}, "lowest_mixture_of_other_formulas": [{"formula": "Sr3WO6", "space_group": "Cc", "share_of_atoms": 0.433, "formation_energy_eV_per_atom": -2.989, "structure_is_from": "the Materials Project"}, {"formula": "Sr7W4O19", "space_group": "C2/m", "share_of_atoms": 0.3, "formation_energy_eV_per_atom": -2.918, "structure_is_from": "the Materials Project"}, {"formula": "Sc2O3", "space_group": "Ia-3", "share_of_atoms": 0.25, "formation_energy_eV_per_atom": -3.946, "structure_is_from": "the Materials Project"}, {"formula": "W", "share_of_atoms": 0.017}], "energy_above_that_mixture_meV_per_atom": -24}, "structure": {"cell": {"a": 5.655, "b": 5.661, "c": 5.661, "alpha": 119.35, "beta": 91.4, "gamma": 118.99}, "sites": [["Sr", "2i", 0.2424, 0.492, 0.7506], ["Sc", "1a", 0, 0, 0], ["W", "1f", 0.5, 0, 0.5], ["O", "2i", 0.2179, 0.9992, 0.7091], ["O", "2i", 0.2213, 0.5088, 0.22], ["O", "2i", 0.3267, 0.0613, 0.2598]], "relaxed_in": "r²SCAN+U (U = 3 eV on W)", "before_relaxation": {"source": "a calculated one from the Open Quantum Materials Database", "space_group": "Fm-3m", "cell": {"a": 8.054}, "sites": [["Sr", "8c", 0.25, 0.25, 0.25], ["Sc", "4a", 0, 0, 0], ["W", "4b", 0.5, 0.5, 0.5], ["O", "24e", 0.2568, 0, 0]]}}, "notes_on_the_results": {"notes": ["The crystal's relaxation began in space group Fm-3m with 10 atoms in the primitive cell, and didn't keep that symmetry.", "Through its 11 O, Sr shares faces with 4 Sr, 3 Sc and 3 W, edges with 2 Sr, 1 Sc and 1 W, and corners with 10 Sr. Through its 6 O, Sc shares faces with 6 Sr, edges with 2 Sr, and corners with 6 W. Through its 6 O, W shares faces with 6 Sr, edges with 2 Sr, and corners with 6 Sc.", "Another structure of this formula, one from Alexandria in space group P-1, lies 3 meV per atom above the crystal, which counts as a tie, and has nearly the same volume.", "The lowest calculated mixture of competing phases rests on the fitted energy of W, with which that metal's compounds are usually off by 0.1 eV for each of its atoms, and seldom by over 0.3. Alloys and other metal-rich compounds of W are left out in r²SCAN+U, and one of them might lower the mixture.", "Occupations of the d shells' natural orbitals, out of 1 for each spin, with U = 3 eV on W: W, majority 0.97, 0.38, 0.35, 0.30 × 2 and minority 0.37, 0.35, 0.27 × 2, 0.24.", "The electrons with a U may settle in several states, and this is the lowest that a search found in this cell. The orbitals with a U have less symmetry than the starting structure, and the atoms were free to follow."]}, "run_times": {"relaxation_and_ground_state": ["The learned potential PET-MAD, first guess at the structure, which DFT may not use (10 atoms): 12 s on 4 vCPUs (Intel Xeon).", "r²SCAN+U single point, 2 runs (10 atoms, 4×4×4 k-mesh, spin-polarised): 10 to 70 s each on 4 vCPUs (Intel Xeon).", "r²SCAN+U search for the lowest filling of the orbitals, 3 runs (spin-polarised, light settings): from 19 s (20 atoms, 12 k-points) to 92 s (10 atoms, 25 k-points) on 4 vCPUs (Intel Xeon), summing to 2.8 min.", "r²SCAN+U single point, 16 runs: from 8 s (10 atoms, 4×4×4 k-mesh, spin-polarised) to 22 s (10 atoms, 144 k-points, spin-polarised, light settings) on 4 vCPUs (Intel Xeon), summing to 4.3 min.", "r²SCAN+U single point, 8 runs (spin-polarised): from 16 s (20 atoms, 72 k-points, light settings) to 71 s (20 atoms, 150 k-points) on 16 vCPUs (Intel Xeon), summing to 3.6 min.", "r²SCAN+U relaxation (10 atoms, 5×5×5 k-mesh, spin-polarised, 6 steps): 30 s on 4 vCPUs (Intel Xeon).", "r²SCAN+U relaxation, 3 runs (spin-polarised): from 18 s (10 atoms, 5×5×5 k-mesh, 4 steps) to 38 s (10 atoms, 5×5×5 k-mesh, 13 steps) on 16 vCPUs (Intel Xeon), summing to 93 s.", "r²SCAN+U single point with band energies, 3 runs (20 atoms, spin-polarised): from 22 s (24 k-points, bands at 14 k-points) to 43 s (150 k-points, bands at 61 k-points) on 16 vCPUs (Intel Xeon), summing to 1.7 min.", "r²SCAN+U+SOC single point with band energies (20 atoms, 24 k-points, bands at 14 k-points): 70 s on 16 vCPUs (Intel Xeon).", "Together these used 2.7 vCPU-hours."]}}